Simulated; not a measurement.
{"formula": "HfZr2NiAu2Al3", "space_group": "Amm2", "property": "plasma frequency and Fermi velocity", "method": {"name": "r²SCAN", "program": "The DFT code and BoltzTraP2 26.3.1", "known_error": "In our tests on 28 metals, its plasma frequencies missed the measured ones by 13% in the median and were mostly too high, most of all in the magnets Fe and FeSn, at 1.7 and 2.6 times the measured."}, "notes": ["BoltzTraP2 interpolated the bands from 230 irreducible k-points. The sums over the Fermi surface are at 300 K, without spin–orbit coupling. The plasma frequency is Drude's, unscreened. All electrons are taken to have one mean free path λ, which isn't calculated. Correlations that make electrons heavier are left out."], "values": {"plasma_frequency_eV": 2.39, "rms_fermi_velocity_1e5_m_per_s": 3.36, "resistivity_times_mean_free_path_1e-16_ohm_m2": 30.3, "lowest_plasma_frequency_eV": 1.56, "highest_plasma_frequency_eV": 3.38, "resistivity_times_mean_free_path_along_best_axis_1e-16_ohm_m2": 16.1, "resistivity_times_mean_free_path_along_worst_axis_1e-16_ohm_m2": 64.2}, "structure": {"cell": {"a": 4.029, "b": 11.584, "c": 6.756}, "sites": [["Hf", "2a", 0, 0, 0], ["Zr", "4d", 0, 0.2004, 0.4016], ["Ni", "2a", 0, 0, 0.6068], ["Au", "4e", 0.5, 0.1646, 0.1008], ["Al", "2b", 0.5, 0, 0.3669], ["Al", "4e", 0.5, 0.1187, 0.7199]], "relaxed_in": "r²SCAN", "starting_structure": "a calculated one from the Open Quantum Materials Database"}, "ground_state": {"method": "r²SCAN", "program": "dft", "energy_above_hull_meV_per_atom": 0, "magnetic_order": "none"}, "notes_on_the_results": {"notes": ["The plasma frequency is 3.38 eV along a, 1.82 along c and 1.56 along b, with a root mean square of 2.39. On their own k-mesh, these sums have 0.34 states per eV and atom at the Fermi level.", "The resistivity times λ is 16.1 × 10⁻¹⁶ Ω m² along a, 47.5 along c and 64.2 along b, with a harmonic mean of 30.3."]}, "run_times": {"this_property": ["r²SCAN single point with band energies (9 atoms, 288 k-points, bands at 92 k-points): 43 s on 4 vCPUs (AMD EPYC).", "r²SCAN single point with band energies, 2 runs (9 atoms, 288 k-points): 16 s (bands at 230 k-points) and 24 s (bands at 320 k-points) on 16 vCPUs (AMD EPYC).", "BoltzTraP2, band interpolation and Boltzmann transport, 2 runs (9 atoms, 7 bands): 3 s (92 irreducible k-points) and 4 s (230 irreducible k-points) on 4 vCPUs (Intel Xeon).", "Together these used 14 vCPU-minutes."]}}